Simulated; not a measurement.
{"formula": "La2B4O9", "space_group": "P-1", "property": "phonon spectrum", "method": {"name": "harmonic phonons by finite displacements in r²SCAN", "program": "The DFT code for the forces and phonopy 4.13 for the interpolation, with our own scripts for the force constants and sums", "known_error": "In our tests of r²SCAN on insulators without moments, the highest optical frequency at Γ, without any longitudinal shift, was typically 1.3% from the measured one (91 crystals) and the entropy at 298 K 1.2% (62), with nine in ten within about 6 and 4%, but one soft polar mode was 30% too low."}, "notes": ["The force constants are from frozen waves at 8 distinct wavevectors, on a superlattice that is at least 12 Å across.", "The LO–TO splitting is from Born charges and ε∞ found by perturbation theory with r²SCAN.", "The optical frequencies at Γ are without the shift of the longitudinal modes.", "The sums over the modes are given whether or not the crystal survives to each temperature, and leave out anharmonicity and thermal expansion.", "An instability between the calculated wavevectors could be missed, as could a weak one to a uniform strain.", "The Debye temperature is that of a Debye spectrum with the same mean frequency, and can lie far from the usual one, which rests on the sound waves.", "The dispersion's lines are in the reciprocal axes of the conventional cell, and run from Γ up to the wave that doubles the primitive cell. A point with * is interpolated, which is least sure for the lowest branches, and can make a real mode imaginary. At ζ = 0 the longitudinal modes have their shift for that direction.", "Wavevectors q are in the reciprocal axes of the conventional cell.", "The remaining notes are on the crystal's structure and ground state.", "The gap in r²SCAN is typically 20 to 30% too narrow, by our tests."], "structure": {"cell": {"a": 6.348, "b": 6.722, "c": 7.707, "alpha": 101.7, "beta": 96.57, "gamma": 102.61}, "sites": [["La", "2i", 0.0414, 0.0936, 0.2811], ["La", "2i", 0.3853, 0.679, 0.3565], ["B", "2i", 0.1291, 0.3574, 0.6579], ["B", "2i", 0.1632, 0.6689, 0.9239], ["B", "2i", 0.2233, 0.3352, 0.9804], ["B", "2i", 0.4928, 0.1568, 0.1824], ["O", "2i", 0.008, 0.7734, 0.0132], ["O", "2i", 0.0485, 0.5327, 0.7508], ["O", "2i", 0.0676, 0.8102, 0.4337], ["O", "2i", 0.257, 0.2675, 0.7957], ["O", "2i", 0.2688, 0.5605, 0.0341], ["O", "2i", 0.2764, 0.4061, 0.5319], ["O", "2i", 0.3181, 0.8494, 0.8849], ["O", "2i", 0.353, 0.2763, 0.1308], ["O", "2i", 0.4389, 0.0586, 0.3161]], "relaxed_in": "r²SCAN", "starting_structure": "a calculated one from the Materials Project"}, "values": {"has_imaginary_modes": false, "highest_frequency_cm-1": 1402, "optical_frequencies_at_gamma_cm-1": [103, 112, 121, 126, 128, 129, 137, 147, 169, 170, 174, 182, 189, 199, 200, 219, 226, 228, 237, 249, 255, 266, 281, 293, 305, 310, 317, 340, 354, 362, 366, 402, 406, 410, 422, 423, 439, 471, 485, 493, 512, 524, 534, 560, 566, 578, 583, 595, 603, 610, 624, 635, 650, 683, 685, 688, 706, 712, 718, 730, 777, 795, 796, 808, 816, 838, 874, 879, 880, 917, 930, 944, 955, 977, 991, 1025, 1034, 1061, 1066, 1083, 1107, 1141, 1151, 1238, 1243, 1342, 1347], "highest_longitudinal_frequency_at_gamma_cm-1": 1402, "frequencies_at_zone_boundary_cm-1": {"q = (0, 0, 1/2)": [73, 77, 78, 85, 108, 120, 122, 137, 140, 144, 144, 148, 174, 174, 178, 187, 196, 208, 215, 228, 232, 247, 249, 250, 280, 284, 297, 309, 318, 323, 326, 351, 354, 372, 392, 409, 410, 432, 439, 451, 470, 486, 500, 511, 517, 534, 559, 559, 579, 580, 586, 604, 612, 624, 641, 658, 680, 681, 690, 706, 714, 720, 744, 791, 794, 802, 813, 827, 854, 873, 881, 887, 921, 932, 949, 965, 998, 999, 1029, 1032, 1055, 1065, 1088, 1109, 1140, 1196, 1243, 1252, 1343, 1365], "q = (1/2, 0, 0)": [76, 93, 94, 99, 116, 120, 126, 130, 134, 137, 155, 157, 176, 181, 196, 198, 206, 213, 223, 226, 229, 238, 255, 263, 285, 298, 306, 314, 318, 322, 341, 344, 362, 364, 391, 398, 409, 414, 440, 445, 463, 466, 483, 506, 527, 533, 544, 564, 576, 584, 593, 604, 634, 635, 643, 660, 663, 676, 699, 705, 709, 712, 732, 763, 774, 796, 808, 836, 854, 860, 906, 912, 937, 947, 961, 969, 998, 1012, 1019, 1020, 1047, 1074, 1096, 1099, 1142, 1158, 1238, 1253, 1360, 1380], "q = (0, 1/2, 1/2)": [78, 93, 94, 101, 106, 107, 117, 125, 136, 141, 153, 154, 173, 177, 182, 190, 192, 204, 216, 229, 236, 239, 252, 260, 272, 279, 296, 299, 321, 322, 345, 351, 351, 357, 403, 408, 414, 421, 440, 443, 457, 485, 507, 512, 524, 536, 555, 557, 571, 582, 592, 608, 611, 627, 635, 652, 668, 686, 697, 706, 708, 717, 761, 793, 796, 802, 806, 817, 851, 870, 879, 886, 924, 938, 940, 962, 991, 999, 1026, 1044, 1064, 1065, 1088, 1134, 1137, 1152, 1244, 1284, 1344, 1352], "q = (0, 1/2, 0)": [82, 84, 85, 98, 102, 110, 122, 125, 130, 133, 156, 157, 163, 168, 192, 196, 205, 216, 225, 228, 235, 239, 257, 267, 272, 288, 293, 309, 319, 322, 324, 344, 355, 363, 400, 405, 410, 417, 428, 452, 475, 481, 498, 513, 523, 539, 555, 555, 579, 584, 596, 599, 615, 628, 634, 650, 679, 680, 704, 704, 714, 717, 747, 781, 794, 802, 805, 817, 851, 867, 880, 886, 929, 929, 958, 959, 973, 993, 1029, 1045, 1065, 1066, 1080, 1134, 1137, 1186, 1254, 1258, 1342, 1347], "q = (1/2, 1/2, 0)": [86, 94, 101, 107, 111, 111, 114, 131, 145, 153, 164, 168, 181, 186, 198, 205, 206, 218, 221, 224, 234, 241, 253, 254, 274, 289, 307, 309, 314, 333, 339, 342, 362, 363, 394, 394, 402, 415, 436, 444, 461, 480, 480, 510, 523, 529, 545, 559, 573, 573, 590, 601, 632, 634, 654, 660, 661, 667, 700, 703, 708, 730, 745, 766, 773, 796, 809, 835, 855, 866, 903, 912, 923, 953, 959, 970, 985, 986, 1020, 1038, 1058, 1070, 1097, 1106, 1134, 1137, 1252, 1270, 1353, 1378], "q = (1/2, 1/2, 1/2)": [89, 94, 98, 108, 111, 114, 129, 130, 147, 152, 159, 171, 175, 186, 192, 206, 209, 216, 216, 223, 230, 241, 244, 258, 278, 290, 308, 312, 317, 318, 335, 350, 361, 362, 390, 408, 418, 421, 437, 441, 444, 474, 486, 505, 516, 529, 546, 570, 573, 577, 584, 607, 629, 632, 656, 660, 660, 663, 698, 708, 713, 724, 735, 767, 794, 794, 813, 828, 853, 861, 906, 913, 929, 951, 958, 964, 983, 995, 1022, 1041, 1059, 1060, 1093, 1104, 1134, 1140, 1235, 1294, 1352, 1372], "q = (1/2, 0, 1/2)": [91, 92, 95, 104, 114, 125, 128, 131, 142, 148, 155, 169, 169, 188, 192, 193, 206, 207, 217, 225, 235, 240, 255, 256, 287, 287, 306, 311, 320, 325, 342, 348, 360, 363, 396, 402, 410, 413, 440, 444, 461, 476, 481, 501, 520, 529, 542, 564, 569, 571, 593, 610, 635, 636, 656, 661, 664, 671, 696, 706, 708, 711, 729, 765, 794, 795, 810, 840, 849, 864, 917, 918, 924, 934, 956, 969, 997, 1014, 1016, 1039, 1048, 1063, 1094, 1101, 1143, 1146, 1248, 1253, 1353, 1391]}, "dispersion_cm-1": {"(ζ, 0, 0)": {"ζ = 0": [0, 0, 0, 103, 112, 121, 126, 129, 130, 141, 147, 169, 174, 179, 188, 191, 199, 219, 219, 226, 228, 237, 250, 255, 281, 291, 300, 305, 313, 317, 340, 358, 362, 374, 402, 406, 410, 422, 424, 440, 473, 485, 493, 512, 524, 538, 560, 569, 579, 583, 596, 603, 610, 625, 636, 662, 683, 685, 688, 706, 712, 719, 730, 777, 795, 796, 808, 834, 842, 874, 880, 888, 930, 944, 955, 961, 977, 1019, 1034, 1041, 1061, 1066, 1083, 1107, 1141, 1174, 1240, 1243, 1347, 1380], "ζ = 1/4*": [44, 56, 91, 104, 110, 117, 125, 129, 135, 138, 151, 161, 174, 180, 192, 196, 205, 212, 220, 225, 230, 240, 252, 264, 277, 301, 301, 304, 315, 318, 341, 349, 361, 374, 399, 401, 414, 419, 430, 432, 465, 483, 492, 514, 525, 535, 549, 567, 574, 587, 594, 599, 619, 633, 637, 660, 679, 683, 692, 700, 712, 720, 730, 771, 781, 795, 808, 838, 842, 868, 896, 900, 937, 945, 959, 961, 985, 1019, 1026, 1031, 1051, 1078, 1084, 1105, 1142, 1166, 1238, 1250, 1353, 1380], "ζ = 1/2": [76, 93, 94, 99, 116, 120, 126, 130, 134, 137, 155, 157, 176, 181, 196, 198, 206, 213, 223, 226, 229, 238, 255, 263, 285, 298, 306, 314, 318, 322, 341, 344, 362, 364, 391, 398, 409, 414, 440, 445, 463, 466, 483, 506, 527, 533, 544, 564, 576, 584, 593, 604, 634, 635, 643, 660, 663, 676, 699, 705, 709, 712, 732, 763, 774, 796, 808, 836, 854, 860, 906, 912, 937, 947, 961, 969, 998, 1012, 1019, 1020, 1047, 1074, 1096, 1099, 1142, 1158, 1238, 1253, 1360, 1380]}, "(0, ζ, 0)": {"ζ = 0": [0, 0, 0, 103, 112, 121, 126, 129, 137, 139, 147, 169, 173, 174, 188, 193, 199, 213, 219, 228, 235, 237, 255, 265, 281, 292, 296, 305, 311, 317, 340, 354, 362, 367, 402, 406, 410, 422, 425, 441, 473, 485, 493, 512, 524, 534, 560, 566, 578, 583, 597, 603, 610, 625, 638, 650, 683, 686, 695, 706, 712, 718, 747, 777, 795, 796, 808, 817, 848, 874, 880, 883, 926, 930, 953, 955, 977, 992, 1034, 1034, 1066, 1072, 1083, 1141, 1151, 1186, 1243, 1252, 1342, 1347], "ζ = 1/4*": [46, 51, 79, 102, 110, 113, 116, 125, 134, 141, 151, 160, 165, 175, 189, 196, 206, 208, 225, 230, 233, 240, 256, 268, 274, 290, 293, 307, 314, 320, 333, 349, 357, 365, 402, 408, 408, 417, 428, 446, 473, 484, 496, 510, 524, 535, 558, 561, 578, 585, 596, 601, 612, 624, 638, 651, 679, 683, 699, 707, 710, 719, 747, 779, 794, 799, 806, 818, 849, 870, 879, 885, 927, 930, 956, 957, 975, 993, 1031, 1040, 1066, 1068, 1081, 1137, 1143, 1186, 1250, 1255, 1342, 1347], "ζ = 1/2": [82, 84, 85, 98, 102, 110, 122, 125, 130, 133, 156, 157, 163, 168, 192, 196, 205, 216, 225, 228, 235, 239, 257, 267, 272, 288, 293, 309, 319, 322, 324, 344, 355, 363, 400, 405, 410, 417, 428, 452, 475, 481, 498, 513, 523, 539, 555, 555, 579, 584, 596, 599, 615, 628, 634, 650, 679, 680, 704, 704, 714, 717, 747, 781, 794, 802, 805, 817, 851, 867, 880, 886, 929, 929, 958, 959, 973, 993, 1029, 1045, 1065, 1066, 1080, 1134, 1137, 1186, 1254, 1258, 1342, 1347]}, "(0, 0, ζ)": {"ζ = 0": [0, 0, 0, 103, 112, 121, 126, 128, 129, 137, 147, 169, 171, 174, 183, 197, 199, 209, 219, 228, 237, 247, 255, 265, 266, 281, 305, 306, 312, 317, 340, 357, 362, 366, 402, 406, 411, 422, 423, 441, 479, 485, 493, 512, 525, 534, 560, 566, 578, 583, 597, 603, 610, 625, 637, 651, 683, 686, 694, 706, 712, 719, 743, 788, 795, 796, 808, 826, 860, 874, 880, 885, 918, 930, 955, 977, 977, 999, 1034, 1038, 1061, 1066, 1083, 1108, 1141, 1196, 1243, 1252, 1347, 1361], "ζ = 1/4*": [41, 43, 78, 100, 104, 115, 124, 126, 135, 140, 152, 158, 171, 174, 182, 190, 200, 204, 221, 231, 239, 245, 251, 253, 276, 281, 299, 308, 314, 322, 333, 354, 358, 368, 397, 408, 413, 424, 433, 445, 475, 484, 496, 513, 520, 534, 559, 563, 579, 582, 590, 603, 611, 624, 641, 654, 681, 684, 692, 706, 713, 720, 743, 789, 795, 800, 810, 827, 857, 874, 881, 886, 919, 931, 952, 968, 990, 1000, 1033, 1034, 1058, 1065, 1086, 1109, 1141, 1196, 1243, 1252, 1345, 1363], "ζ = 1/2": [73, 77, 78, 85, 108, 120, 122, 137, 140, 144, 144, 148, 174, 174, 178, 187, 196, 208, 215, 228, 232, 247, 249, 250, 280, 284, 297, 309, 318, 323, 326, 351, 354, 372, 392, 409, 410, 432, 439, 451, 470, 486, 500, 511, 517, 534, 559, 559, 579, 580, 586, 604, 612, 624, 641, 658, 680, 681, 690, 706, 714, 720, 744, 791, 794, 802, 813, 827, 854, 873, 881, 887, 921, 932, 949, 965, 998, 999, 1029, 1032, 1055, 1065, 1088, 1109, 1140, 1196, 1243, 1252, 1343, 1365]}}, "density_of_states": {"bin_width_cm-1": 100, "percent_of_modes": [3, 14, 12, 9, 9, 9, 9, 8, 6, 7, 6, 3, 2, 2, 0]}, "mean_frequency_cm-1": 565, "mean_frequency_by_element_cm-1": {"La": 141, "B": 843, "O": 536}, "debye_temperature_of_the_mean_frequency_K": 1084, "widest_gap_cm-1": 48, "branch_groups": [{"branches": 34, "range_cm-1": [0, 378], "kinetic_energy_percent": {"O": 57, "La": 35}}, {"branches": 52, "range_cm-1": [388, 1204], "kinetic_energy_percent": {"O": 64, "B": 35}}, {"branches": 2, "range_cm-1": [1233, 1294], "kinetic_energy_percent": {"B": 67, "O": 33}}, {"branches": 2, "range_cm-1": [1342, 1402], "kinetic_energy_percent": {"B": 71, "O": 29}}], "zero_point_energy_meV_per_atom": 105.1, "vibrational_free_energy_meV_per_atom": {"50 K": 105, "100 K": 104, "200 K": 98, "298 K": 87, "600 K": 25, "1000 K": -106}, "vibrational_entropy_J_per_K_mol_atoms": {"50 K": 0.7, "100 K": 2.9, "200 K": 8.2, "298 K": 13.2, "600 K": 25.7, "1000 K": 37.0}, "isochoric_heat_capacity_J_per_K_mol_atoms": {"50 K": 1.7, "100 K": 5.1, "200 K": 10.5, "298 K": 14.5, "600 K": 20.8, "1000 K": 23.2}, "isochoric_specific_heat_at_298_K_J_per_g_K": 0.469, "mean_on_site_force_constant_N_per_m": {"La": 207, "B": 515, "O": 347}, "rms_displacement_along_one_axis_at_298_K_Å": {"La": 0.064, "B": 0.067, "O": 0.074}, "rms_displacement_along_one_axis_at_0_K_Å": {"La": 0.032, "B": 0.05, "O": 0.052}, "rms_displacement_by_axis_at_298_K_Å": {"La": {"a": 0.065, "b": 0.064, "c": 0.062}, "B": {"a": 0.064, "b": 0.067, "c": 0.066}, "O": {"a": 0.071, "b": 0.074, "c": 0.073}}}, "ground_state": {"method": "r²SCAN", "program": "dft", "energy_above_hull_meV_per_atom": 5, "magnetic_order": "none"}, "notes_on_the_results": {"notes": ["The zone's boundary is listed only where a wave doubles the cell. The softest mode there has 83% of its kinetic energy on La and 14% on O. La moves furthest."]}, "run_times": {"this_property": ["r²SCAN single point, 415 runs: from 7 s (30 atoms, 48 k-points) to 60 s (60 atoms, 24 k-points) on 16 vCPUs, summing to 2.8 h.", "r²SCAN DFPT permittivity and Born charges with their ground state (30 atoms, 36 k-points, further k-points of its own for the field's response): 21 s on 16 vCPUs (Intel Xeon).", "phonopy, phonon spectrum and thermal properties from given force constants (30 atoms): 20 s on 4 vCPUs (AMD EPYC).", "phonopy, phonon density of states from given force constants (30 atoms): 8 s on 4 vCPUs (AMD EPYC).", "phonopy, phonon dispersion from given force constants (30 atoms): 3 s on 4 vCPUs (AMD EPYC).", "Together these used 44 vCPU-hours."]}}